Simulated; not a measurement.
{"material": "amorphous Si₀.₈B₀.₂O₁.₉ on GaN", "family": "amorphous insulators on GaN and silicon carbide", "design": {"channel": "GaN", "host": "Si", "guest": "B", "share": 0.2, "nitrogen": 0}, "what": "one cell of amorphous Si₀.₈B₀.₂O₁.₉", "formula": "B8O76Si32", "method": "Quenched from the melt with the learned potential PET-MAD, which also gave the vibrations, and relaxed with its cell in r²SCAN (our DFT code). The gap with vibrations is from one snapshot, so its difference from the gap at rest is noisy. A gap is at Γ. It passes over one filled level for every 20 anions, and up to as many empty ones that are spread over fewer than ten atoms. The optical permittivity is from r²SCAN in VASP.", "check_against_measurements": {"summary": "Barriers for holes were compared with 18 photoemission values from three groups, mostly of simple oxides on GaN. A change of insulator within one group's values was 0.63 eV off, against 1.03 eV for predicting no change, but among the metal oxides alone it was hardly better than predicting no change. Barriers for electrons failed the same check (1.6 eV off, no better than no change), and oxynitrides, the interface's own dipole and the other properties are unchecked.", "properties": {"barrier for holes": {"bar": "missed, with an error in a change of 0.63 eV, where 0.5 was allowed and predicting no change gives 1.03", "least_change_taken_as_resolved": "0.65 eV"}}, "failed": {"barrier for electrons": "an error in a change of 1.63 eV, against a bar of 0.50 and 1.60 for predicting no change"}}, "known_limit": "Against 12 measured cases on GaN and SiC, ten of this method's conduction edges were within about 0.8 eV, as often high as low. MgO's was about 3 eV too low, and that of an oxide of Al and Ti 1.5 eV too high. So a change in the barrier for electrons between insulators was no better than predicting none.", "caveats": ["By our own rule, a cell is partly crystallised if its cations' strongest Bragg peak is over half a perfect crystal's. Glassy ones have 0.15 to 0.4 of it, and some lie between.", "The hybrid's gaps of these glasses can miss those of real films by about 2 eV either way. Silica's is 9.9 eV against a measured 8.9 (Afanas'ev and Stesmans, 2000), and MgO's barriers on GaN are 2.3 eV for holes and 0.1 for electrons, against a measured 1.2 and 2.8 (Supardan and colleagues, 2019)."], "quench_ps": 13.8, "partly_crystallised": false, "density_g_cm3": 2.276, "optical_permittivity_zz": 2.203, "gap_ev": {"r2scan": 6.315, "hse06": 7.459, "dielectric_dependent_pbe0": 10.373, "dielectric_dependent_pbe0_with_vibrations": 9.883}, "cations": {"B": {"anions_around": 2.875, "median_bond_angstrom": 1.362}, "Si": {"anions_around": 4.0, "median_bond_angstrom": 1.621}}, "largest_force_left_ev_angstrom": 0.039, "structure_from_learned_potential": {"lattice_angstrom": [[11.697, 0.0, 0.0], [0.0, 11.697, 0.0], [0.0, 0.0, 11.697]], "sites_fractional": [["O", 0.4098, 0.1272, 0.1786], ["O", 0.9925, 0.8267, 0.469], ["O", 0.7489, 0.8829, 0.0651], ["O", 0.2855, 0.7749, 0.249], ["O", 0.6112, 0.3616, 0.5015], ["O", 0.682, 0.1508, 0.5058], ["O", 0.8906, 0.7176, 0.0964], ["Si", 0.7227, 0.6388, 0.5502], ["O", 0.5904, 0.6098, 0.5179], ["O", 0.6835, 0.9547, 0.3976], ["O", 0.5574, 0.8519, 0.8199], ["O", 0.4865, 0.0385, 0.4716], ["O", 0.2166, 0.4759, 0.7118], ["O", 0.349, 0.7465, 0.995], ["Si", 0.1763, 0.5171, 0.8384], ["O", 0.2824, 0.539, 0.9267], ["Si", 0.3702, 0.6994, 0.6654], ["Si", 0.2893, 0.8245, 0.8973], ["O", 0.816, 0.5577, 0.4855], ["O", 0.5719, 0.7565, 0.3525], ["O", 0.0888, 0.0318, 0.0356], ["Si", 0.2911, 0.1217, 0.2497], ["Si", 0.5464, 0.1164, 0.1705], ["Si", 0.6377, 0.5733, 0.0231], ["Si", 0.6122, 0.0695, 0.4188], ["O", 0.8586, 0.3213, 0.1724], ["Si", 0.2045, 0.8755, 0.2955], ["O", 0.9137, 0.9257, 0.6532], ["O", 0.6368, 0.9908, 0.9414], ["B", 0.9961, 0.6845, 0.0895], ["Si", 0.9539, 0.4044, 0.872], ["Si", 0.9757, 0.3555, 0.1059], ["O", 0.0718, 0.8335, 0.2828], ["O", 0.1519, 0.8447, 0.9177], ["O", 0.013, 0.7202, 0.6665], ["O", 0.444, 0.3475, 0.3517], ["B", 0.6585, 0.9547, 0.0505], ["O", 0.5908, 0.9879, 0.1384], ["O", 0.5017, 0.5721, 0.9929], ["O", 0.7129, 0.2349, 0.9068], ["Si", 0.7939, 0.226, 0.794], ["O", 0.9158, 0.279, 0.8294], ["B", 0.6504, 0.9132, 0.8543], ["O", 0.1817, 0.5829, 0.3052], ["O", 0.8192, 0.5183, 0.2642], ["B", 0.4614, 0.9869, 0.5722], ["O", 0.3388, 0.9565, 0.8924], ["O", 0.244, 0.9923, 0.2362], ["O", 0.7496, 0.8903, 0.8004], ["Si", 0.277, 0.0798, 0.861], ["Si", 0.1164, 0.4612, 0.3089], ["Si", 0.7556, 0.4111, 0.1998], ["B", 0.0067, 0.6823, 0.777], ["O", 0.9549, 0.6775, 0.3384], ["O", 0.21, 0.3736, 0.3574], ["O", 0.3126, 0.7481, 0.7823], ["O", 0.4089, 0.3694, 0.7526], ["Si", 0.3379, 0.4406, 0.6577], ["O", 0.7091, 0.5915, 0.905], ["O", 0.0915, 0.4131, 0.8706], ["Si", 0.3221, 0.3151, 0.4106], ["Si", 0.0114, 0.8432, 0.6036], ["O", 0.346, 0.5823, 0.1489], ["O", 0.6012, 0.2, 0.0739], ["O", 0.0946, 0.6514, 0.0793], ["O", 0.5348, 0.2126, 0.6614], ["Si", 0.6927, 0.8201, 0.3812], ["B", 0.6088, 0.2192, 0.9578], ["O", 0.9246, 0.4359, 0.004], ["O", 0.3925, 0.623, 0.373], ["O", 0.329, 0.3604, 0.5434], ["O", 0.1486, 0.0457, 0.819], ["O", 0.548, 0.9557, 0.6459], ["Si", 0.4535, 0.2404, 0.7697], ["O", 0.1347, 0.902, 0.6276], ["B", 0.0062, 0.7785, 0.3641], ["O", 0.5112, 0.2291, 0.8947], ["Si", 0.7679, 0.7678, 0.138], ["O", 0.6661, 0.681, 0.1066], ["O", 0.5926, 0.1349, 0.2995], ["Si", 0.3675, 0.6093, 0.0142], ["O", 0.287, 0.7455, 0.5652], ["O", 0.5793, 0.5218, 0.3264], ["O", 0.8786, 0.4874, 0.7902], ["O", 0.3516, 0.9607, 0.6034], ["O", 0.3502, 0.1484, 0.7673], ["Si", 0.8613, 0.9667, 0.7733], ["O", 0.3971, 0.5657, 0.6446], ["O", 0.1935, 0.1911, 0.1807], ["Si", 0.5754, 0.3892, 0.3686], ["O", 0.7447, 0.7665, 0.4981], ["Si", 0.8037, 0.6034, 0.8056], ["O", 0.9522, 0.9483, 0.8755], ["O", 0.7402, 0.6318, 0.686], ["O", 0.7404, 0.2888, 0.6809], ["O", 0.4919, 0.7629, 0.6526], ["O", 0.7738, 0.7965, 0.2719], ["Si", 0.3014, 0.6395, 0.267], ["Si", 0.6437, 0.2562, 0.587], ["Si", 0.0826, 0.9657, 0.9129], ["Si", 0.2505, 0.8793, 0.5568], ["O", 0.6838, 0.4598, 0.09], ["B", 0.5326, 0.8561, 0.7066], ["O", 0.2266, 0.9053, 0.4267], ["O", 0.0672, 0.4194, 0.1866], ["O", 0.6714, 0.3391, 0.283], ["O", 0.9039, 0.6962, 0.8349], ["O", 0.8171, 0.0954, 0.7605], ["O", 0.3041, 0.1795, 0.3768], ["Si", 0.529, 0.6311, 0.394], ["Si", 0.8969, 0.5564, 0.373], ["O", 0.2521, 0.1658, 0.9686], ["O", 0.0048, 0.471, 0.3921], ["Si", 0.1427, 0.1597, 0.0562], ["O", 0.0968, 0.6292, 0.826], ["O", 0.0369, 0.248, 0.044]]}, "structure_after_r2scan": {"lattice_angstrom": [[11.62, 0.027, -0.166], [0.027, 11.936, -0.154], [-0.166, -0.154, 11.582]], "sites_fractional": [["O", 0.4071, 0.118, 0.1798], ["O", 0.9879, 0.8286, 0.4643], ["O", 0.7386, 0.8705, 0.0609], ["O", 0.2826, 0.7753, 0.2517], ["O", 0.6144, 0.3577, 0.5025], ["O", 0.6777, 0.1467, 0.5132], ["O", 0.8899, 0.7182, 0.0993], ["Si", 0.7288, 0.6426, 0.5534], ["O", 0.5971, 0.6088, 0.5177], ["O", 0.6763, 0.95, 0.4041], ["O", 0.5632, 0.8454, 0.8147], ["O", 0.4806, 0.0358, 0.4728], ["O", 0.2123, 0.4723, 0.7079], ["O", 0.3565, 0.7517, 0.9962], ["Si", 0.174, 0.5242, 0.8326], ["O", 0.2831, 0.5491, 0.921], ["Si", 0.3687, 0.6984, 0.663], ["Si", 0.2972, 0.8296, 0.898], ["O", 0.8262, 0.5649, 0.4914], ["O", 0.5776, 0.7481, 0.3494], ["O", 0.0871, 0.0364, 0.0307], ["Si", 0.2895, 0.1167, 0.2521], ["Si", 0.545, 0.1113, 0.1714], ["Si", 0.6391, 0.5706, 0.0264], ["Si", 0.6076, 0.065, 0.4232], ["O", 0.8595, 0.3215, 0.1703], ["Si", 0.1998, 0.8749, 0.2953], ["O", 0.9106, 0.9399, 0.6417], ["O", 0.6386, 0.9888, 0.9381], ["B", 0.9951, 0.6858, 0.0853], ["Si", 0.9518, 0.4092, 0.8711], ["Si", 0.9748, 0.3558, 0.1041], ["O", 0.0669, 0.8307, 0.278], ["O", 0.1594, 0.8493, 0.9183], ["O", 0.9915, 0.7335, 0.6684], ["O", 0.4458, 0.3418, 0.349], ["B", 0.6548, 0.9496, 0.0474], ["O", 0.5896, 0.9858, 0.1358], ["O", 0.5029, 0.5737, 0.9914], ["O", 0.7193, 0.2325, 0.9193], ["Si", 0.794, 0.2268, 0.8023], ["O", 0.9172, 0.2837, 0.8299], ["B", 0.6539, 0.9122, 0.8491], ["O", 0.185, 0.5828, 0.3026], ["O", 0.8185, 0.5143, 0.2697], ["B", 0.4592, 0.981, 0.5714], ["O", 0.3455, 0.96, 0.8947], ["O", 0.24, 0.9899, 0.24], ["O", 0.7514, 0.896, 0.791], ["Si", 0.2811, 0.0801, 0.8623], ["Si", 0.1206, 0.4637, 0.3089], ["Si", 0.7556, 0.4087, 0.2009], ["B", 0.0025, 0.688, 0.7754], ["O", 0.957, 0.6747, 0.3361], ["O", 0.2146, 0.3754, 0.3535], ["O", 0.3191, 0.7542, 0.7812], ["O", 0.4055, 0.3708, 0.7575], ["Si", 0.3368, 0.4411, 0.6594], ["O", 0.7113, 0.5912, 0.9106], ["O", 0.0888, 0.4271, 0.8713], ["Si", 0.3248, 0.3139, 0.4091], ["Si", 0.0043, 0.8488, 0.6006], ["O", 0.3478, 0.5894, 0.1463], ["O", 0.5985, 0.1944, 0.0781], ["O", 0.0929, 0.6525, 0.069], ["O", 0.5258, 0.2162, 0.6577], ["Si", 0.6938, 0.8186, 0.3844], ["B", 0.612, 0.2185, 0.9634], ["O", 0.9214, 0.4361, 0.0044], ["O", 0.3953, 0.6264, 0.3736], ["O", 0.3335, 0.3614, 0.5429], ["O", 0.1527, 0.0433, 0.8164], ["O", 0.5497, 0.9471, 0.6416], ["Si", 0.451, 0.2437, 0.7707], ["O", 0.132, 0.8972, 0.6315], ["B", 0.0038, 0.7773, 0.3599], ["O", 0.5169, 0.2348, 0.8943], ["Si", 0.7667, 0.7655, 0.1412], ["O", 0.6683, 0.6732, 0.1172], ["O", 0.5925, 0.1297, 0.3034], ["Si", 0.3703, 0.6161, 0.0123], ["O", 0.28, 0.7426, 0.5637], ["O", 0.5765, 0.5149, 0.3268], ["O", 0.8733, 0.4874, 0.7884], ["O", 0.3505, 0.9549, 0.6051], ["O", 0.3509, 0.1494, 0.7702], ["Si", 0.8616, 0.9721, 0.7667], ["O", 0.393, 0.5654, 0.6484], ["O", 0.1911, 0.1865, 0.1836], ["Si", 0.5769, 0.3855, 0.3684], ["O", 0.7473, 0.7677, 0.503], ["Si", 0.8038, 0.6035, 0.811], ["O", 0.9573, 0.9432, 0.8653], ["O", 0.7405, 0.6379, 0.6913], ["O", 0.733, 0.2867, 0.6912], ["O", 0.4902, 0.7589, 0.6436], ["O", 0.7771, 0.8028, 0.2753], ["Si", 0.3019, 0.6427, 0.2664], ["Si", 0.639, 0.2547, 0.5902], ["Si", 0.0871, 0.966, 0.9083], ["Si", 0.2462, 0.8751, 0.5592], ["O", 0.6817, 0.4565, 0.0898], ["B", 0.5348, 0.8494, 0.7004], ["O", 0.219, 0.904, 0.4292], ["O", 0.0673, 0.4222, 0.1853], ["O", 0.6732, 0.337, 0.2821], ["O", 0.9076, 0.6906, 0.8451], ["O", 0.819, 0.0989, 0.7671], ["O", 0.3048, 0.1799, 0.3791], ["Si", 0.5333, 0.6276, 0.3925], ["Si", 0.9023, 0.5576, 0.3761], ["O", 0.2528, 0.1659, 0.9706], ["O", 0.0127, 0.4757, 0.3956], ["Si", 0.1418, 0.1612, 0.0545], ["O", 0.1018, 0.6369, 0.8077], ["O", 0.0382, 0.2511, 0.0403]]}, "run_times": ["r²SCAN and HSE06 on the channel's crystal in our DFT code (4 atoms): 11 s on 16 vCPUs (Intel Xeon).", "melt, quench and vibrations of the glass with PET-MAD, 6 runs (116 atoms): 1,017 to 2,958 s each on 4 vCPUs (AMD EPYC, Intel Xeon).", "r²SCAN relaxation of the glass in our DFT code, 6 runs (116 atoms): 87 to 425 s each on 16 vCPUs (AMD EPYC, Intel Xeon).", "levels of the glass in our DFT code, once with HSE06 and twice with dielectric-dependent PBE0, 6 runs (116 atoms): 215 to 599 s each on 16 vCPUs (AMD EPYC, Intel Xeon).", "melt and quench of the insulator on the channel with PET-MAD, 10 runs (293 atoms): 1,166 to 1,856 s each on 16 vCPUs (AMD EPYC).", "r²SCAN relaxation of the stack in our DFT code, 10 runs (383 atoms): 202 to 1,067 s each on 16 vCPUs (AMD EPYC, Intel Xeon)."]}